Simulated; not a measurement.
{"formula": "Mg2Zn3Ga2", "space_group": "C2/m", "property": "electric field gradients and quadrupole couplings", "method": {"name": "r²SCAN", "program": "dft", "known_error": "In our tests on 74 crystals, 83 quadrupole couplings of various elements lay typically 10% from the measured ones, and within 25% four times in five, though small ones can be far off."}, "notes": ["The gradients are for atoms at rest. Vzz is the tensor's principal value of largest size. A coupling is the size of eQVzz/h, for the isotope's tabulated quadrupole moment Q (Stone, IAEA, INDC(NDS)-0833, 2021). A site's number counts its element's sites in the structure's order."], "caution": "Some of these results are doubtful; see the notes after them.", "values": {"sites": {"Mg": {"Vzz_1e21_V_per_m2": -0.94, "asymmetry": 0.32, "isotope": "25Mg", "quadrupole_coupling_size_MHz": 4.52, "highest_NQR_line_MHz": 1.33}, "Zn1": {"Vzz_1e21_V_per_m2": -5.19, "asymmetry": 0.45, "isotope": "67Zn", "quadrupole_coupling_size_MHz": 15.3, "highest_NQR_line_MHz": 4.43}, "Zn2": {"Vzz_1e21_V_per_m2": -3.12, "asymmetry": 0.98, "isotope": "67Zn", "quadrupole_coupling_size_MHz": 9.2, "highest_NQR_line_MHz": 2.44}, "Ga": {"Vzz_1e21_V_per_m2": 3.42, "asymmetry": 0.66, "Vzz_axis": "towards a neighbouring Ga", "isotope": "69Ga", "quadrupole_coupling_size_MHz": 14.1, "highest_NQR_line_MHz": 7.57}}}, "structure": {"cell": {"a": 9.36, "b": 4.114, "c": 6.461, "beta": 100.99}, "sites": [["Mg", "4i", 0.3869, 0, 0.6679], ["Zn", "2a", 0, 0, 0], ["Zn", "4i", 0.2994, 0, 0.1161], ["Ga", "4i", 0.0994, 0, 0.6663]], "relaxed_in": "r²SCAN", "starting_structure": "a calculated one from the Alexandria database"}, "ground_state": {"method": "r²SCAN", "program": "dft", "energy_above_hull_meV_per_atom": 84, "magnetic_order": "none"}, "notes_on_the_results": {"notes": ["By Löwdin's projections, Ga's p orbital along the axis of Vzz holds 1.00 electrons, and the two across it 1.23 each on average. These counts move charge from anions to cations, so they compare only between sites with like neighbours, and to about 0.03 electron. In our tests such counts followed large changes of a gradient, but not always those of about 10%.", "At Mg, Zn1 and Zn2, a coarser mesh of k-points may change the gradient by up to a quarter, or by 0.04 × 10²¹ V/m² where it is small.", "Where the asymmetry is near 1, Vzz's sign and axis say little."]}, "run_times": {"this_property": ["r²SCAN single point with electric field gradients, 2 runs (7 atoms): 17 s (1,600 k-points) and 31 s (3,520 k-points) on 16 vCPUs (AMD EPYC).", "r²SCAN single point (7 atoms, 768 k-points): 11 s on 16 vCPUs (AMD EPYC).", "Together these used 16 vCPU-minutes."]}}